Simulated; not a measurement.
{"formula": "Li3AlF6", "space_group": "Pna2_1", "property": "point defect", "of": {"defect": "Tm on Li's site", "site": ["Li", "4a", 0.1041, 0.0474, 0]}, "method": {"name": "r²SCAN supercell at one k-point, searched from several starting structures in PBEsol, corrected for its size, and set against HSE06's band edges, with the 4f electrons of Tm held in the core, as many as Tm³⁺ has", "program": "VASP 6.6.1, with our DFT code for the band edges and the permittivity, and pydefect 0.10.1 for the correction", "known_error": "This sort of defect wasn't checked systematically, but donors' levels deeper than 0.1 eV were 0.4 eV from measured ones on average, and anion vacancies' 0.6 eV; any level at which the 4f shell of Tm gains or loses an electron is missing, and so is any charge that needs one; formation energies were 0.5 eV off for Schottky and Frenkel pairs, nearly all in halides, and a like calculation of neutral oxygen vacancies was 0.8 eV off."}, "notes": ["Only the nearest neighbours are listed, so longer bonds may be left out.", "The remaining notes are on the crystal's structure and ground state.", "The gap of a halide in r²SCAN is typically 25 to 35% too narrow, by our tests."], "caution": "Some of these results are doubtful; see the notes after them.", "structure": {"cell": {"a": 9.433, "b": 8.188, "c": 4.853}, "sites": [["Li", "4a", 0.1041, 0.0474, 0], ["Li", "4a", 0.1253, 0.6452, 0.4892], ["Li", "4a", 0.1464, 0.4517, 0.994], ["Al", "4a", 0.1285, 0.2597, 0.496], ["F", "4a", 0.0127, 0.4101, 0.6645], ["F", "4a", 0.0241, 0.257, 0.1847], ["F", "4a", 0.0279, 0.0971, 0.6445], ["F", "4a", 0.2255, 0.4334, 0.356], ["F", "4a", 0.237, 0.2659, 0.8009], ["F", "4a", 0.2458, 0.1173, 0.3221]], "relaxed_in": "r²SCAN", "starting_structure": "a calculated one from the Materials Project"}, "values": {"stable_charges": null, "transition_levels": null, "formation_energy_with_fermi_level_at_valence_band_top_eV": null, "formation_energy_with_fermi_level_in_mid_gap_eV": null}, "ground_state": {"method": "r²SCAN", "program": "our DFT code", "energy_above_hull_meV_per_atom": 0, "magnetic_order": "none"}, "notes_on_the_results": {"notes": ["Charges from +2 to −4 were calculated, in a supercell of 80 atoms whose images lie 9.5 Å apart. There, at one mean-value k-point, away from Γ, VASP relaxed 30 defect structures with PBEsol, and then, with r²SCAN, the best at each charge that the defect held. A relaxation stops, often at its first step in the second functional, once it is predicted to gain under 4 meV more in the first or 8 meV in the second, and that gain is counted. One that runs out of steps may have up to 50 meV left. The size correction (after Kumagai and Oba) uses a static permittivity of 6.8 to 7.7 by axis. Of three sites it is on the one that is lowest at a charge of +2, by 0.22 and 0.41 eV in PBEsol. Its other charges were started only there, and on another site its levels may differ.", "The band edges are HSE06's, by our DFT code, 10.7 eV apart. Aligned by the mean electrostatic potential, HSE06's valence-band top lies 1.13 eV below r²SCAN's, and its conduction-band bottom 0.28 eV above r²SCAN's, whose gap is 9.29 eV with the supercell's settings. Unless it is said below, a deep level stays put while those edges move, so its depth changes by that edge's shift.", "The defect's levels aren't settled, since at a charge of −4 the whole cell rearranged. Started from the same rearrangement, the perfect supercell gains nothing that matters in PBEsol, so the rearrangement is the defect's own, and reaches too far for this cell.", "The study goes on without counting those runs of the defect, so none of the numbers below is settled. As the Fermi level rises through the gap, the defect's charge goes from +2 to 0, then −2, then −4. (+2/0) lies 8.31 eV above the valence-band top and 2.38 eV below the conduction-band bottom. It takes more than one electron at once (negative U), and there the charge +1 lies 0.40 eV higher. (0/−2) lies 9.21 eV above the valence-band top and 1.49 eV below the conduction-band bottom. It takes more than one electron at once (negative U), and there the charge −1 lies 0.20 eV higher. (−2/−4) lies 10.69 eV above the valence-band top and 0.01 eV below the conduction-band bottom. It takes more than one electron at once, but there the charge −3 lies 0.04 eV higher, so near that a negative U isn't shown.", "At a charge of +2, it has 8 F at 2.10 to 2.46 Å, where Li had 6 F at 1.86 to 2.39 Å, and lies 0.3 Å off the site, and one Li atom has moved 1.0 Å away from the defect's site. At a charge of 0, it has 6 F at 2.06 to 2.34 Å, where Li had 6 F at 1.86 to 2.39 Å, and lies 0.4 Å off the site, and one F atom has moved 1.2 Å off its site. At a charge of −2, it has 6 F at 2.10 to 2.53 Å, where Li had 6 F at 1.86 to 2.39 Å, and lies 0.4 Å off the site, and 2 F atoms have moved 1.8 to 2.1 Å off their sites. At a charge of −4, it has 6 F at 2.16 to 2.48 Å, where Li had 6 F at 1.86 to 2.39 Å, and 3 F atoms have moved 1.8 to 2.0 Å off their sites.", "Formation energy, not settled: −0.93 eV with the Fermi level in mid-gap (−11.62 eV at the valence-band top and 2.01 eV at the conduction-band bottom), under the conditions of growth that favour the defect most, with chemical potentials, counted from the elements at 0 K, of −2.63 eV for Tm and −1.11 eV for Li, in equilibrium with elemental Al and solid LiTmF₄ (structure by analogy). Where the energy is below zero, the defect would form until it had moved the Fermi level.", "At a charge of 0 the defect can capture a hole from the valence-band top, which frees 7.91 eV. Its luminescence isn't settled, since its levels aren't, so these numbers are only for information. The atoms then move, by 4.2 amu^½ Å in mass-weighted distance, and give 2.39 eV to phonons, so the emission peaks at 5.52 eV. Of that relaxation, 0.79 eV is the correction for the cell's size, mostly for the ions' polarisation beyond it. The motion and its forces are only those within the cell. By the forces that set off that motion, the phonons' mean energy is 53 meV, and so the Huang–Rhys factor is 45. That makes the band 0.84 eV wide at half its height in the cold, and 0.96 eV at 300 K. The two states' parabolas cross 3.2 eV up, which is the classical barrier to capture without light. Any error in HSE06's gap passes into these energies. This capture is at the level (+1/0), 7.91 eV above the valence-band top and 2.78 eV below the conduction-band bottom. That isn't among the levels above, since the state at a charge of +1 misses being stable by 0.40 eV where it comes nearest. In that state, with one unpaired electron and 70% of the atoms' spin on one Tm and one Al, it has 7 F at 2.08 to 2.44 Å, where Li had 6 F at 1.86 to 2.39 Å, and lies 0.4 Å off the site, and one F atom has moved 1.0 Å off its site.", "At a charge of −4 at least one starting structure didn't settle, or rearranged the whole cell, and is left out. The 4f electrons of Tm are held in the core, so any band edge, level or trapping that they would bring is left out. That near the conduction-band bottom, and at so high a charge, (−2/−4) may not lie in the gap at all, given the error of the correction for the cell's size.", "Another form of this crystal is 2 meV per atom lower, so this one may be unstable to a distortion that this supercell can't hold."]}, "run_times": {"this_property": ["Our DFT code, r²SCAN single point (40 atoms, 45 k-points): 24 s on 4 vCPUs (Intel Xeon).", "Our DFT code, HSE06 single point (40 atoms, 16 k-points): 1.8 min on 16 vCPUs (AMD EPYC).", "Our DFT code, r²SCAN single point with band energies (40 atoms, 54 k-points, bands at 4 k-points): 10 s on 16 vCPUs (AMD EPYC).", "Our DFT code, r²SCAN DFPT Γ-point phonons, permittivity and Born charges with their ground state (40 atoms, 45 k-points, further k-points of its own for the field's response): 2.6 min on 16 vCPUs (AMD EPYC).", "pydefect, finite-size charge corrections, 33 runs: 2 to 3 s each on 4 vCPUs, summing to 71 s.", "Its runs, timed or not, include those on the perfect crystal, and any on an element, but not those behind its hull of competing phases."]}}